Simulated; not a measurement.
{"formula": "RbSe2Br6", "space_group": "C2/c", "property": "magnetic ground state among collinear orders", "method": {"name": "r²SCAN+rVV10", "program": "dft", "known_error": "On insulators without a U in our tests, it told rightly whether a magnet has a net moment or is an antiferromagnet in 124 of 135, missed measured ordered moments by 0.4 μB on average, and gave an order to 9 of 22 that really have none. Its competing phases and elements may have used any of our builds. Put on one zero, their energies agreed within 0.13 meV per atom in nine of ten, but about one magnetic run in fifty ended in another state."}, "notes": ["The moments are spins alone, and a site's is that within a sphere whose radius is about 0.4 of its atom's shortest bond.", "A label such as Br2 counts that element's sites, in the structure's order."], "caution": "Some of these results are doubtful; see the notes after them.", "structure": {"cell": {"a": 14.443, "b": 12.095, "c": 8.066, "beta": 106.2}, "sites": [["Rb", "4e", 0, 0.1952, 0.25], ["Se", "8f", 0.2492, 0.1386, 0.8186], ["Br", "8f", 0.1142, 0.0418, 0.6116], ["Br", "8f", 0.1173, 0.2552, 0.9382], ["Br", "8f", 0.1271, 0.4508, 0.2816]], "relaxed_in": "r²SCAN+rVV10", "starting_structure": "a calculated one from the Alexandria database"}, "values": {"magnetic_order": "antiferromagnetic", "kind_of_order_is_decided_in_this_method": false, "net_moment_μB_per_formula_unit": 0.0, "site_moments_μB": {"Se": [0.17, -0.17], "Br2": [0.07, -0.07], "Br3": [0.04, -0.04]}, "list_of_orders": [{"order": "the ground state's order (spins opposed in all of the Se–Se pairs at 5.24 Å and none at 6.97 Å)", "energy_meV_per_magnetic_atom": -0.9}, {"order": "spins opposed in all of the Se–Se pairs at 5.24 Å and all at 6.97 Å", "energy_meV_per_magnetic_atom": -0.6}, {"order": "spins opposed in half of the Se–Se pairs at 5.24 Å and none at 6.97 Å", "energy_meV_per_magnetic_atom": -0.4}, {"order": "spins opposed in half of the Se–Se pairs at 5.24 Å and all at 6.97 Å", "energy_meV_per_magnetic_atom": -0.4}, {"order": "parallel spins", "energy_meV_per_magnetic_atom": 0}]}, "ground_state": {"method": "r²SCAN+rVV10", "program": "dft", "energy_above_hull_meV_per_atom": 117}, "notes_on_the_results": {"notes": ["By their coarse meshes of k-points, the list's energies can be several meV off.", "The crystal's relaxation moved far from the starting structure.", "The magnetic order is undecided, since the lowest states are too close to rank with confidence. One of them has a net moment of 1.0 μB per formula unit, and the values are for another. Spins are parallel out to 3.97 Å, and opposed in all of the Se–Se pairs at 5.24 Å and in none at 5.81 Å. The spins form (010) layers 2.7 to 3.4 Å apart, two up and two down.", "This is the lowest state found from 19 collinear starts. The list's distances and energies, per Se, are from rougher runs with fewer k-points, on the structure relaxed from parallel spins. With the full k-points, and relaxed only where that promised a gain, this state lies 0.9 meV per Se below parallel spins. Relaxing this order promised next to no gain, so its structure is the one to which the parallel start relaxed. The gap depends on the order: in r²SCAN+rVV10 and on the same k-points, another state, with a net moment of 1.0 μB per formula unit, has a gap that is 0.09 eV narrower. The list leaves out further states, from −0.3 up.", "In r²SCAN+rVV10, a gap as narrow as this crystal's is often half the real one, or less."]}}